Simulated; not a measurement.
{"formula": "TaO(AsO4)", "space_group": "P4/n", "property": "elastic stiffness", "method": {"name": "r²SCAN, from the stresses under strains of about 1% with the atoms relaxed, at 0 K", "program": "dft", "known_error": "In our tests of r²SCAN on semiconductors and insulators without moments, the bulk modulus was typically 6% from the measured one (167 crystals), and the shear modulus 4%, mostly too high (57)."}, "notes": ["The constants are the independent ones, in Voigt's notation, with x along a and y in the plane of a and b.", "The first three moduli are a polycrystal's, as Hill's means of Reuss's and Voigt's bounds, and they give the sound speeds and the Debye temperature. The hydrostatic bulk modulus is a single crystal's, in the limit of zero pressure. The minimum conductivity is Cahill's estimate of what vibrations alone would carry in the same solid fully disordered, at high temperature, and isn't the crystal's.", "An elastically stable crystal can still have unstable vibrations.", "The values leave out spin–orbit coupling.", "The remaining notes are on the crystal's structure and ground state.", "In a wide-gap oxide of Ti, V, Nb, Ta, Mo or W, the gap in r²SCAN is typically 0 to 15% below the measured edge of absorption, by our tests."], "caution": "The crystal's structure or ground state is in some doubt; see the notes after the results.", "structure": {"origin_choice": 2, "cell": {"a": 6.61, "c": 3.969}, "sites": [["Ta", "2c", 0.25, 0.25, 0.2747], ["As", "2a", 0.25, 0.75, 0], ["O", "2c", 0.25, 0.25, 0.7348], ["O", "8g", 0.0458, 0.7004, 0.7638]], "relaxed_in": "r²SCAN", "starting_structure": "a calculated one from the Open Quantum Materials Database"}, "values": {"bulk_modulus_GPa": 75.9, "shear_modulus_GPa": 66.3, "young_modulus_GPa": 154, "poisson_ratio": 0.16, "elastically_stable": true, "elastic_constants_GPa": {"C11": 205, "C12": -32.8, "C13": 42.7, "C33": 173, "C44": 56.8, "C66": 56.0, "C16": 1.2}, "density_g_per_cm3": 6.43, "hydrostatic_bulk_modulus_GPa": 75.3, "bulk_modulus_bounds_GPa": [75.3, 76.5], "shear_modulus_bounds_GPa": [63.3, 69.3], "universal_anisotropy_index": 0.49, "bulk_over_shear_modulus": 1.14, "young_moduli_along_x_y_z_GPa": [185, 185, 152], "linear_compressibilities_along_x_y_z_per_TPa": [4.98, 4.98, 3.33], "longitudinal_sound_speed_km_per_s": 5.05, "transverse_sound_speed_km_per_s": 3.21, "mean_sound_speed_km_per_s": 3.53, "debye_temperature_K": 454, "minimum_lattice_thermal_conductivity_W_per_m_K": 1.2}, "ground_state": {"method": "r²SCAN", "program": "dft", "energy_above_hull_meV_per_atom": 15, "magnetic_order": "none"}, "notes_on_the_results": {"notes": ["The remaining notes are on the crystal's structure and ground state.", "The crystal lies 15 meV per atom above another structure of this formula, one from our own calculations in space group Cmc2_1."]}, "run_times": {"this_property": ["r²SCAN relaxation in a fixed cell for the elastic constants, 4 runs (14 atoms, 90 k-points): from 10 s (5 steps) to 16 s (6 steps) on 16 vCPUs (AMD EPYC), summing to 51 s.", "r²SCAN relaxation in a fixed cell for the elastic constants (14 atoms, 90 k-points, 3 steps): 15 s on 4 vCPUs (AMD EPYC).", "Together these used 15 vCPU-minutes."]}}